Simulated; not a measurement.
{"formula": "Rb2S2O3·H2O", "space_group": "C2/m", "property": "phonon spectrum", "method": {"name": "harmonic phonons by finite displacements in r²SCAN", "program": "Our DFT code for the forces and phonopy 4.13 for the interpolation, with our own scripts for the force constants and sums", "known_error": "In our tests of r²SCAN, 11 of 136 crystals with a measured structure had an imaginary mode, and in 7 crystals whose lowest mode was at 20i to 73i cm⁻¹, VASP's lay within 9 cm⁻¹ of it."}, "notes": ["The force constants are from frozen waves at 6 distinct wavevectors, on a superlattice that is at least 11 Å across.", "The LO–TO splitting is from Born charges and ε∞ found by perturbation theory in our DFT code with r²SCAN.", "The optical frequencies at Γ are without the shift of the longitudinal modes.", "The zone's boundary is listed only where a wave doubles the cell.", "The dispersion's lines are in the reciprocal axes of the conventional cell, and run from Γ up to the wave that doubles the primitive cell. A point with * is interpolated, which is least sure for the lowest branches, and can make a real mode imaginary. At ζ = 0 the longitudinal modes have their shift for that direction.", "A negative frequency is an imaginary one.", "Wavevectors q are in the reciprocal axes of the conventional cell.", "The remaining notes are on the crystal's structure and ground state.", "The gap in r²SCAN is typically 20 to 30% too narrow, by our tests."], "caution": "Some of these results are doubtful; see the notes after them.", "values": {"has_imaginary_modes": true, "most_imaginary_frequency_cm-1": -148, "most_imaginary_at": "q = (1, 0, 0)", "highest_frequency_cm-1": 3780, "optical_frequencies_at_gamma_cm-1": [-123, 31, 40, 66, 66, 70, 71, 75, 77, 79, 82, 84, 85, 93, 95, 105, 109, 112, 120, 123, 124, 127, 131, 134, 150, 163, 204, 215, 218, 323, 330, 334, 342, 417, 419, 483, 515, 527, 528, 535, 549, 614, 669, 690, 694, 993, 1019, 1134, 1142, 1144, 1152, 1593, 1648, 3291, 3293, 3770, 3775], "highest_longitudinal_frequency_at_gamma_cm-1": 3780, "frequencies_at_zone_boundary_cm-1": {"q = (1, 0, 0)": [-148, -60, 45, 54, 55, 58, 61, 65, 66, 75, 77, 77, 81, 82, 93, 98, 106, 108, 109, 110, 116, 118, 122, 129, 134, 144, 145, 155, 161, 207, 212, 213, 322, 332, 337, 346, 415, 418, 499, 526, 527, 530, 538, 553, 626, 642, 693, 695, 996, 1000, 1134, 1144, 1161, 1190, 1589, 1650, 3310, 3314, 3770, 3774], "q = (1, 0, 1/2)": [-148, -62, 49, 50, 51, 55, 62, 64, 64, 72, 73, 75, 82, 84, 95, 98, 104, 106, 112, 115, 116, 116, 125, 126, 135, 144, 147, 153, 164, 207, 211, 213, 324, 330, 339, 344, 413, 420, 497, 527, 527, 529, 541, 554, 611, 650, 692, 695, 990, 1004, 1134, 1144, 1162, 1190, 1589, 1650, 3309, 3316, 3770, 3774], "q = (0, 0, 1/2)": [-122, 13, 17, 32, 33, 41, 57, 64, 66, 66, 72, 77, 78, 85, 85, 93, 94, 98, 105, 112, 123, 123, 124, 127, 129, 135, 136, 148, 165, 202, 217, 217, 323, 331, 336, 340, 418, 419, 484, 513, 525, 530, 537, 547, 661, 670, 688, 696, 1020, 1020, 1134, 1142, 1144, 1152, 1594, 1648, 3291, 3293, 3770, 3776], "q = (1/2, 1/2, 0)": [-104, 29, 43, 50, 54, 58, 60, 64, 67, 73, 78, 82, 82, 93, 94, 95, 100, 102, 106, 112, 115, 123, 125, 127, 131, 137, 149, 153, 163, 206, 215, 251, 325, 333, 337, 343, 416, 418, 488, 516, 531, 533, 538, 549, 619, 647, 698, 704, 996, 999, 1139, 1150, 1156, 1184, 1589, 1649, 3300, 3301, 3770, 3774], "q = (1/2, 1/2, 1/2)": [-97, 30, 46, 52, 57, 59, 61, 63, 66, 71, 72, 80, 83, 85, 94, 97, 98, 106, 109, 114, 115, 123, 127, 127, 131, 137, 152, 154, 163, 206, 214, 246, 325, 333, 336, 343, 416, 417, 488, 518, 530, 535, 536, 549, 620, 646, 698, 704, 995, 1000, 1139, 1150, 1156, 1184, 1589, 1648, 3300, 3302, 3770, 3774]}, "dispersion_cm-1": {"(ζ, 0, 0)": {"ζ = 0": [-123, 0, 0, 0, 31, 40, 66, 66, 70, 71, 75, 77, 79, 83, 84, 85, 95, 105, 107, 109, 112, 120, 123, 124, 127, 134, 148, 153, 163, 204, 215, 222, 323, 330, 334, 343, 417, 419, 483, 527, 527, 528, 535, 551, 629, 669, 690, 694, 998, 1019, 1134, 1142, 1144, 1178, 1594, 1648, 3293, 3315, 3770, 3780], "ζ = 1/2*": [-137, -44, 33, 38, 51, 55, 58, 63, 63, 68, 75, 79, 82, 82, 91, 95, 98, 107, 109, 111, 112, 122, 123, 125, 135, 139, 144, 153, 162, 206, 212, 216, 324, 330, 339, 344, 414, 418, 493, 524, 527, 529, 539, 550, 628, 656, 691, 695, 997, 1008, 1134, 1144, 1152, 1184, 1591, 1649, 3300, 3315, 3770, 3777], "ζ = 1": [-148, -60, 45, 54, 55, 58, 61, 65, 66, 75, 77, 77, 81, 82, 93, 98, 106, 108, 109, 110, 116, 118, 122, 129, 134, 144, 145, 155, 161, 207, 212, 213, 322, 332, 337, 346, 415, 418, 499, 526, 527, 530, 538, 553, 626, 642, 693, 695, 996, 1000, 1134, 1144, 1161, 1190, 1589, 1650, 3310, 3314, 3770, 3774]}, "(0, ζ, 0)": {"ζ = 0": [-123, 0, 0, 0, 31, 40, 66, 67, 71, 73, 75, 77, 82, 84, 85, 93, 95, 102, 105, 109, 116, 120, 123, 127, 131, 134, 145, 150, 163, 215, 218, 275, 323, 331, 334, 341, 417, 419, 483, 515, 527, 531, 535, 549, 614, 669, 690, 700, 993, 1019, 1134, 1142, 1152, 1177, 1593, 1648, 3291, 3293, 3770, 3775], "ζ = 1/2*": [-104, 40, 41, 54, 55, 58, 62, 64, 69, 72, 77, 82, 84, 87, 88, 94, 100, 109, 112, 113, 113, 115, 124, 129, 130, 139, 140, 153, 163, 206, 219, 258, 326, 333, 335, 343, 416, 418, 487, 515, 532, 532, 538, 549, 619, 646, 698, 704, 996, 1000, 1144, 1145, 1164, 1178, 1589, 1649, 3300, 3300, 3770, 3773], "ζ = 1": [-148, -60, 45, 54, 55, 58, 61, 65, 66, 75, 77, 77, 81, 82, 93, 98, 106, 108, 109, 110, 116, 118, 122, 129, 134, 144, 145, 155, 161, 207, 212, 213, 322, 332, 337, 346, 415, 418, 499, 526, 527, 530, 538, 553, 626, 642, 693, 695, 996, 1000, 1134, 1144, 1161, 1190, 1589, 1650, 3310, 3314, 3770, 3774]}, "(0, 0, ζ)": {"ζ = 0": [-123, 0, 0, 0, 31, 40, 66, 66, 70, 71, 75, 77, 79, 84, 85, 87, 95, 95, 105, 112, 120, 123, 124, 127, 128, 134, 137, 153, 163, 204, 215, 219, 323, 330, 334, 342, 418, 419, 483, 515, 527, 528, 535, 549, 661, 669, 690, 694, 1019, 1020, 1134, 1142, 1144, 1152, 1594, 1648, 3291, 3293, 3770, 3777], "ζ = 1/4*": [-122, 9, 11, 25, 31, 37, 63, 65, 68, 71, 72, 76, 78, 85, 85, 91, 94, 96, 105, 112, 121, 123, 124, 126, 129, 134, 136, 150, 164, 203, 216, 219, 323, 330, 335, 341, 418, 419, 484, 514, 526, 529, 536, 548, 661, 669, 689, 695, 1019, 1020, 1134, 1142, 1144, 1152, 1594, 1648, 3291, 3293, 3770, 3777], "ζ = 1/2": [-122, 13, 17, 32, 33, 41, 57, 64, 66, 66, 72, 77, 78, 85, 85, 93, 94, 98, 105, 112, 123, 123, 124, 127, 129, 135, 136, 148, 165, 202, 217, 217, 323, 331, 336, 340, 418, 419, 484, 513, 525, 530, 537, 547, 661, 670, 688, 696, 1020, 1020, 1134, 1142, 1144, 1152, 1594, 1648, 3291, 3293, 3770, 3776]}}, "density_of_states": {"bin_width_cm-1": 200, "percent_of_modes": [46, 12, 13, 7, 2, 8, 0, 2, 2, 0, 0, 0, 0, 0, 0, 0, 3, 0, 3], "percent_imaginary": 2.3}, "mean_frequency_cm-1": null, "zero_point_energy_meV_per_atom": null, "vibrational_entropy_J_per_K_mol_atoms": null, "isochoric_heat_capacity_J_per_K_mol_atoms": null}, "structure": {"cell": {"a": 10.313, "b": 5.938, "c": 11.871, "beta": 114.82}, "sites": [["Rb", "4i", 0.1316, 0, 0.4281], ["Rb", "4i", 0.3277, 0, 0.8301], ["H", "4i", -0.0526, 0, 0.0878], ["H", "4i", 0.1136, 0, 0.1342], ["S", "4i", 0.3193, 0, 0.1246], ["S", "4i", 0.4113, 0, 0.3149], ["O", "4i", 0.0358, 0, 0.1617], ["O", "4i", 0.4324, 0, 0.6432], ["O", "8j", 0.1369, 0.2953, 0.6432]], "relaxed_in": "r²SCAN", "starting_structure": "a calculated one from the Materials Project"}, "ground_state": {"method": "r²SCAN", "program": "our DFT code", "energy_above_hull_meV_per_atom": 44, "magnetic_order": "none"}, "notes_on_the_results": {"notes": ["There are imaginary modes at 6 of the 6 wavevectors that were calculated. The lowest calculated mode is 148i cm⁻¹ at the zone-boundary point q = (1, 0, 0). It has 75% of its kinetic energy on H and 17% on S, and moves the atoms mostly along b. H moves furthest. So the crystal would distort at 0 K, unless zero-point motion prevents it. Heat can make such a structure stable, which harmonic phonons can't show.", "The sums over the modes don't count as values, since they need every mode to be real. With every imaginary mode, which is 2.3% of all, taken as a real one of the same size, the sums over the zone give a mean frequency of 590 cm⁻¹, a zero-point energy of 109.8 meV per atom, and at 298 K an entropy of 26.4 and a heat capacity of 17.5 J/(K·mol of atoms). The lowest gap in the spectrum runs from 165 to 200 cm⁻¹.", "The remaining notes are on the crystal's structure and ground state.", "The crystal's relaxation moved far from the starting structure."]}, "run_times": {"this_property": ["Our DFT code, r²SCAN single point, 39 runs (20 atoms, 32 k-points): 12 to 20 s each on 4 vCPUs (AMD EPYC), summing to 11 min.", "Our DFT code, r²SCAN single point, 117 runs (40 atoms, 16 k-points): 8 to 22 s each on 16 vCPUs, summing to 26 min.", "Our DFT code, r²SCAN DFPT permittivity and Born charges with their ground state (20 atoms, 32 k-points, further k-points of its own for the field's response): 14 s on 16 vCPUs (AMD EPYC).", "phonopy, phonon spectrum and thermal properties from given force constants (20 atoms): 10 s on 4 vCPUs (AMD EPYC).", "phonopy, phonon density of states from given force constants (20 atoms): 4 s on 4 vCPUs (AMD EPYC).", "phonopy, phonon dispersion from given force constants (20 atoms): 2 s on 4 vCPUs (AMD EPYC).", "Together these used 7.7 vCPU-hours."]}}